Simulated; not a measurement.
{"what": "The passage of one Ti atom through monolayer 1T-TiS₂ with one S vacancy in the upper face.", "series": ["Metals through monolayer 1T-TiS₂ with one S vacancy in the upper face (the metal changes)", "Ti through openings in monolayer 1T-TiS₂ (the opening changes)", "Ti through sheets with one chalcogen vacancy in the upper face (the sheet changes)"], "method": "Plane-wave PAW DFT in our DFT code, with a smooth cutoff about 360 eV, Gaussian smearing of 0.05 eV, a dipole correction and a search for lower electronic states at each minimum and top. Structures, and every value that names no other method, are from r²SCAN+rVV10 on a shifted 2×2 k-mesh, at its own lattice constant. The values of HSE06+rVV10, rev-vdW-DF2, RPBE are single points at those structures, and not their own minima or saddles. HSE06's rVV10 has our DFT code's own fitted damping. RPBE has no dispersion. Each value under energies includes the change that r²SCAN+rVV10 gave on a shifted 4×4 k-mesh. The periodic cell is neutral, with one guest, and the sheet free-standing, with no substrate, metal film or field. Energies are static, with no zero-point or thermal terms, and with collinear spin and no spin–orbit coupling.", "search": "The learned potential PET-MAD-S 1.6 proposed the structures: it dropped the atom on up to ten spots of each face (or of one, where they're alike) and put it at 16 random places in the sheet, all within 2.6 Å of the defect's middle, and relaxed 4 ways through, of which 1 had its minima relaxed in DFT. The minima and tops given here were then relaxed in r²SCAN+rVV10, with every atom free and the cell fixed, the tops by a climbing elastic band. The atom was also dropped into the widest channel, and straight over the potential's best landing, in r²SCAN+rVV10 itself. The path is the lowest over all those hops, which may be joined through copies by symmetry. Hops that looked far lower than the highest weren't climbed. No search was made for a path on which one of the sheet's atoms goes on in the guest's place, so a lower route may exist. Bands were split at their relaxed dips, which then count as stops. The landings and the path were chosen on the coarser k-mesh. In choosing the deepest minimum, one more within 0.15 eV of the lowest was also compared on the finer one.", "lab_check": "The barriers are unchecked, as we found no measured one for a metal's passage through a known opening. Against related measurements, mostly on supported sheets or bulk crystals, r²SCAN+rVV10 missed two of our marks. Taking a top under the free atom's energy plus 0.3 eV as passable, it gave 4 of 5 reported outcomes (3 of them inferred with DFT's help), but not the only one that was blocked, Au at bilayer silica. For K on graphene it gave a binding 46% (0.46 eV) stronger, and a height just over 7% lower, than those on graphite, against marks of 25% and 7%. It met our marks on 6 bond lengths in graphene's holes (1.2% off on average; 4 are EXAFS fits of N-doped carbon powders) and on adatoms' sites and magnetism (5 of 6 right, but not Co's site).", "known_errors": "The search can miss a lower path or minimum. A second one, with other random starts and twice the effort, moved 5 of 58 random cases' barriers by over 0.1 eV: one down by 0.4 eV (53%), and four up by 8 to 14%. Another learned potential led DFT to a barrier over 0.1 eV lower in 2 of 27 (by 4 to 5%), and to such a deeper minimum in 1 of 28 (by 7% of its binding). Cells about twice as large moved 10 barriers by 0.05 eV on average (1.5% of their mean, but 45% of the smallest), and their binding energies by up to 7%, though the cases that depend most on the k-mesh weren't among them. In 4 cases VASP, on the same structures, differed by up to 0.02 eV in the barrier (at most 8%) and up to 0.13 eV in the binding energy (29% of that one).", "definitions": "A minimum counts if the guest has pulled none of the sheet's atoms from its place and lies within 3.4 Å of the defect's axis, or else only where no other was found. A landing is the lowest such one that an atom dropped from that side relaxed into, which can lie within the sheet, or at which the proposed paths stopped at over 1.9 Å from the middle on that side, if the way from there has the same top. A barrier is the path's top over that landing, so it leaves out the energy to get away again afterwards. The binding energy is the free atom's and the empty sheet's, less that of the deepest minimum that counts, which needn't lie on the path. A height is over the sheet's middle plane, as that lies about the atom. The solid metal is hcp Ti. Where the atom slides on from such a landing, over humps of under 0.1 eV, to a minimum that still lies over 0.2 Å on its side, that is the landing instead.", "empty_sheet": {"cell": "Ti16S31", "unstrained_lattice_constant_A": 3.411, "faces_are_alike": false, "widest_straight_channel_radius_to_the_nuclei_A": 1.9, "cell_moment_muB": {"r²SCAN+rVV10": 1.98, "HSE06+rVV10": 2.0, "rev-vdW-DF2": 1.12, "RPBE": 1.4}, "work_function_of_the_upper_face_eV": 5.68, "about": "This is the lowest form that was found from starts near the plain cut. One whose atoms have hopped to other sites could be lower.", "largest_move_as_the_opening_relaxed_A": 0.4}, "free_atom_moment_muB": {"r²SCAN+rVV10": 4.0, "HSE06+rVV10": 2.0, "rev-vdW-DF2": 3.47, "RPBE": 3.67}, "outcome": "From above the atom can stop at a height of 1.3 Å, but a way that never rises more than 0.1 eV above that leads on to a minimum that is 0.29 eV lower, in r²SCAN+rVV10 on the coarser k-mesh, if the spin changes freely. So that minimum is taken as the landing. A trap lies on the path, out of which the atom has to climb about 1.7 eV in r²SCAN+rVV10, more than the barrier from above. In r²SCAN+rVV10 the cell's moment is 6 μB at the upper landing and 4 at the top, so the barrier assumes that the spin changes freely on the way.", "energies": {"barrier_from_above_eV": {"r²SCAN+rVV10": 1.32, "HSE06+rVV10": 1.29, "rev-vdW-DF2": 1.11, "RPBE": 1.3}, "barrier_from_below_eV": {"r²SCAN+rVV10": 1.45, "HSE06+rVV10": 1.45, "rev-vdW-DF2": 1.17, "RPBE": 1.32}, "binding_energy_eV": {"r²SCAN+rVV10": 4.99, "HSE06+rVV10": 4.64, "rev-vdW-DF2": 5.46, "RPBE": 4.87}, "top_over_the_free_atom_eV": {"r²SCAN+rVV10": -3.54, "HSE06+rVV10": -3.19, "rev-vdW-DF2": -4.29, "RPBE": -3.55}, "deepest_minimum_over_the_solid_metal_eV": {"r²SCAN+rVV10": -0.12}, "top_over_the_solid_metal_eV": {"r²SCAN+rVV10": 1.34}, "deepest_minimum_over_an_adatom_on_the_perfect_sheet_eV": {"r²SCAN+rVV10": 0.46, "HSE06+rVV10": 0.2, "rev-vdW-DF2": 0.47, "RPBE": 0.46}, "top_over_an_adatom_on_the_perfect_sheet_eV": {"r²SCAN+rVV10": 1.91, "HSE06+rVV10": 1.65, "rev-vdW-DF2": 1.64, "RPBE": 1.78}}, "agreement": {"barrier_from_above": "The 4 functionals span 0.21 eV (16% of r²SCAN+rVV10's value), and agree on the sign.", "binding_energy": "The 4 functionals span 0.82 eV (16% of r²SCAN+rVV10's value), and agree on the sign.", "top_over_the_free_atom": "The 4 functionals span 1.10 eV (31% of r²SCAN+rVV10's value), and agree on the sign."}, "landing_from_above": {"height_A": 1.36, "nearest_neighbours_A": {"S": [2.19, 2.37, 2.5, 2.51], "Ti": [2.9, 2.96, 3.23]}, "guest_hirshfeld_moment_muB": 0.88, "guest_bader_charge_e": 1.56, "sheet_bonds_opened": ["S–Ti from 2.36 to 3.95 Å"], "largest_move_of_a_sheet_atom_A": 0.95, "cell_moment_muB": {"r²SCAN+rVV10": 5.94, "HSE06+rVV10": 2.0, "rev-vdW-DF2": 2.28, "RPBE": 3.19}, "about_the_moments": "On so coarse a k-mesh a hybrid can give a sheet with little or no gap a false moment.", "work_function_of_the_upper_face_eV": 5.28}, "landing_from_below": {"height_A": -2.3, "nearest_neighbours_A": {"S": [2.24, 2.24, 2.24], "Ti": [3.21, 3.21, 3.23]}, "guest_hirshfeld_moment_muB": 1.14, "guest_bader_charge_e": 1.46, "largest_move_of_a_sheet_atom_A": 0.21, "cell_moment_muB": {"r²SCAN+rVV10": 5.96, "HSE06+rVV10": 0.0, "rev-vdW-DF2": 1.0, "RPBE": 1.0}, "about_the_moments": "On so coarse a k-mesh a hybrid can give a sheet with little or no gap a false moment.", "work_function_of_the_upper_face_eV": 5.58}, "top_of_the_path": {"height_A": -0.52, "nearest_neighbours_A": {"S": [2.18, 2.38, 2.43, 2.52], "Ti": [2.64, 2.67, 3.14, 3.33]}, "guest_hirshfeld_moment_muB": 0.32, "guest_bader_charge_e": 1.41, "sheet_bonds_opened": ["S–Ti from 2.40 to 2.98 Å", "S–Ti from 2.41 to 4.16 Å"], "sheet_bonds_made": ["S–Ti from 3.98 to 2.71 Å"], "largest_move_of_a_sheet_atom_A": 1.12, "cell_moment_muB": {"r²SCAN+rVV10": 3.93, "HSE06+rVV10": 4.0, "rev-vdW-DF2": 0.98, "RPBE": 1.77}, "work_function_of_the_upper_face_eV": 5.56, "energy_of_bending_the_sheet_alone_eV": 3.82}, "lower_minimum_with_an_atom_of_the_sheet_out_of_its_place": {"under_the_deepest_that_counts_eV": 0.25, "height_A": 2.43, "from_the_axis_A": 1.98, "nearest_neighbours_A": {"S": [2.24, 2.25, 2.25], "Ti": [3.08, 3.19, 3.19]}, "sheet_bonds_opened": ["S–Ti from 2.42 to 4.38 Å", "S–Ti from 2.48 to 5.75 Å"], "sheet_bonds_made": ["S–Ti from 5.68 to 2.61 Å", "S–Ti from 4.40 to 2.56 Å"]}, "path": {"about": "From above to below, in r²SCAN+rVV10, without the finer mesh. Energies count from the landing from above, and the images' include the smearing's entropy.", "steps": [{"minimum_eV": 0.0, "height_A": 1.36, "nearest_neighbours_A": {"S": [2.19, 2.37, 2.5, 2.51], "Ti": [2.9, 2.96, 3.23]}}, {"hop": "climbed", "top_eV": 0.92, "images_height_A": [1.36, 1.73, 2.2, 2.08, 2.31, 2.43], "images_eV": [0.0, 0.74, 0.92, 0.78, 0.3, -0.34], "images_cell_moment_muB": [5.9, 6.0, 3.1, 3.1, 4.0, 6.0]}, {"minimum_eV": -0.37, "height_A": 2.42, "nearest_neighbours_A": {"S": [2.24, 2.25, 2.26], "Ti": [3.07, 3.14, 3.23]}}, {"hop": "climbed", "top_eV": 0.41, "images_height_A": [2.42, 1.65, 1.29, 1.26, 1.29, 1.35], "images_eV": [-0.37, 0.42, 0.35, 0.4, 0.22, -0.01], "images_cell_moment_muB": [2.0, 6.0, 6.0, 6.0, 6.0, 5.9]}, {"minimum_eV": -0.01, "height_A": 1.35, "nearest_neighbours_A": {"S": [2.2, 2.37, 2.49, 2.51], "Ti": [2.91, 2.96, 3.23]}}, {"hop": "climbed", "top_eV": 0.94, "images_height_A": [1.35, 1.29, 1.0, 1.1, 1.18, 1.28, 1.38], "images_eV": [-0.01, 0.36, 0.95, 0.86, 0.74, 0.31, -0.01], "images_cell_moment_muB": [5.9, 5.3, 4.0, 4.0, 4.0, 4.0, 4.0]}, {"minimum_eV": -0.01, "height_A": 1.38, "nearest_neighbours_A": {"S": [2.25, 2.27, 2.32, 2.41], "Ti": [2.66, 3.12, 3.21]}}, {"hop": "climbed", "top_eV": 0.4, "images_height_A": [1.38, 1.38, 1.38, 1.33, 1.34], "images_eV": [-0.01, 0.18, 0.41, 0.16, 0.07], "images_cell_moment_muB": [4.0, 4.0, 4.0, 4.0, 4.0]}, {"minimum_eV": 0.06, "height_A": 1.34, "nearest_neighbours_A": {"S": [2.24, 2.25, 2.27, 2.48], "Ti": [2.62, 2.87, 2.9]}}, {"hop": "climbed", "top_eV": 1.04, "images_height_A": [1.33, 1.35, 1.24, 1.08, 0.42, 0.11], "images_eV": [0.08, 0.2, 0.76, 1.05, 1.01, 0.97], "images_cell_moment_muB": [4.0, 4.0, 4.0, 4.0, 4.0, 4.0]}, {"minimum_eV": 0.96, "height_A": 0.11, "nearest_neighbours_A": {"S": [2.21, 2.36, 2.47, 2.55], "Ti": [2.56, 2.75, 2.98]}}, {"hop": "climbed", "top_eV": 1.31, "images_height_A": [0.11, -0.07, -0.52, -1.1, -1.33, -1.27, -1.61, -2.16, -2.35], "images_eV": [0.97, 1.01, 1.32, 1.25, 0.77, 0.79, 0.75, 0.49, 0.42], "images_cell_moment_muB": [4.0, 4.0, 3.9, 4.0, 3.1, 3.1, 2.0, 3.9, 3.9]}, {"minimum_eV": 0.41, "height_A": -2.35, "nearest_neighbours_A": {"S": [2.07, 2.33, 2.36, 2.39], "Ti": [3.05, 3.36, 3.37]}}, {"hop": "climbed", "top_eV": 0.78, "images_height_A": [-2.35, -2.22, -1.78, -1.39, -1.27, -1.23, -1.31, -1.38], "images_eV": [0.42, 0.46, 0.57, 0.78, 0.76, 0.33, 0.13, 0.05], "images_cell_moment_muB": [3.9, 3.9, 4.0, 2.0, 2.0, 2.0, 2.0, 2.0]}, {"minimum_eV": 0.04, "height_A": -1.38, "nearest_neighbours_A": {"S": [2.23, 2.25, 2.28, 2.5], "Ti": [2.69, 2.86, 2.87]}}, {"hop": "climbed", "top_eV": 0.91, "images_height_A": [-1.38, -1.27, -1.16, -1.12, -0.66, -1.36, -2.33, -2.32, -2.3], "images_eV": [0.05, 0.25, 0.83, 0.73, 0.66, 0.15, 0.92, 0.32, -0.13], "images_cell_moment_muB": [2.0, 2.0, 2.0, 2.0, 2.0, 6.0, 6.0, 6.0, 6.0]}, {"minimum_eV": -0.14, "height_A": -2.3, "nearest_neighbours_A": {"S": [2.24, 2.24, 2.24], "Ti": [3.21, 3.21, 3.23]}}], "crosses_this_far_from_the_axis_A": 1.1, "higher_paths_tops_eV": [1.34]}, "structures": {"about": "Cartesian positions in Å, from r²SCAN+rVV10, of the guest and of 24 of the sheet's atoms about its way.", "cell": [[13.645, 0.0, 0.0], [-6.822, 11.817, 0.0], [0.0, 0.0, 17.0]], "empty": ["Ti -1.99 1.11 -0.25", "S -1.68 -0.97 -1.39", "S -1.72 2.87 1.35", "S -3.55 2.06 -1.51", "Ti 1.76 -4.97 0.07", "Ti -0.02 -2.27 -0.25", "S 1.62 -2.92 1.35", "S 0.01 -4.10 -1.51", "Ti 2.00 1.15 -0.21", "S 3.35 0.04 1.37", "S 1.65 -0.95 -1.35", "Ti 0.01 3.92 -0.02", "S 1.71 2.89 1.37", "S 0.00 1.90 -1.35", "Ti 3.41 -1.94 -0.01", "S 3.41 -3.95 -1.38", "Ti 5.22 0.99 0.05", "S 5.14 -0.98 -1.38", "Ti 3.46 4.02 0.05", "S 3.56 2.05 -1.51", "S 1.72 4.94 -1.39", "S -3.34 0.03 1.36", "Ti -3.42 -1.97 0.00", "S -1.64 -2.91 1.36"], "landing_from_above": ["Ti -0.95 -1.43 1.34", "Ti -1.87 1.25 -0.19", "S -1.43 -1.10 -0.95", "S -1.67 2.94 1.38", "S -3.54 2.03 -1.42", "Ti 1.63 -5.09 -0.01", "Ti 0.58 -2.28 -0.98", "S 1.29 -2.54 1.17", "S -0.10 -4.32 -1.64", "Ti 2.02 1.20 -0.41", "S 3.29 0.09 1.26", "S 2.02 -0.77 -1.86", "Ti -0.02 3.98 -0.09", "S 1.66 2.84 1.26", "S -0.03 1.93 -1.47", "Ti 3.59 -1.81 -0.12", "S 3.27 -3.87 -1.37", "Ti 5.26 1.02 0.10", "S 5.26 -0.91 -1.42", "Ti 3.43 4.00 0.04", "S 3.66 2.11 -1.57", "S 1.70 4.96 -1.44", "S -3.02 -0.03 1.55", "Ti -3.59 -2.14 0.22", "S -2.04 -3.28 1.80"], "landing_from_below": ["Ti 0.01 0.00 -2.39", "Ti -2.04 1.18 -0.19", "S -1.76 -1.02 -1.45", "S -1.69 2.88 1.34", "S -3.57 2.06 -1.52", "Ti 1.76 -5.02 0.05", "Ti 0.01 -2.36 -0.20", "S 1.65 -2.91 1.34", "S 0.00 -4.13 -1.52", "Ti 2.05 1.17 -0.20", "S 3.35 0.03 1.35", "S 1.78 -1.03 -1.45", "Ti 0.00 4.11 0.06", "S 1.69 2.87 1.34", "S 0.00 2.03 -1.45", "Ti 3.52 -2.04 0.04", "S 3.44 -3.97 -1.39", "Ti 5.23 0.99 0.05", "S 5.15 -0.99 -1.39", "Ti 3.46 4.03 0.06", "S 3.58 2.06 -1.52", "S 1.71 4.96 -1.38", "S -3.34 0.02 1.35", "Ti -3.55 -2.05 0.06", "S -1.64 -2.90 1.34"], "top_of_the_path": ["Ti 0.89 -0.22 -0.81", "Ti -2.03 1.16 -0.01", "S -1.50 -0.92 -1.15", "S -1.71 2.86 1.57", "S -3.54 2.02 -1.36", "Ti 1.78 -5.08 0.06", "Ti -0.12 -2.56 -0.13", "S 1.73 -2.86 1.19", "S -0.04 -4.31 -1.49", "Ti 2.05 2.17 -0.54", "S 2.80 0.17 0.56", "S 1.76 -1.62 -2.25", "Ti -0.10 4.12 0.33", "S 1.76 3.07 1.55", "S -0.11 1.94 -1.31", "Ti 3.39 -2.09 -0.46", "S 3.43 -4.18 -1.52", "Ti 5.09 1.04 -0.20", "S 5.20 -0.97 -1.59", "Ti 3.63 4.16 0.27", "S 3.90 2.35 -1.80", "S 1.72 4.78 -1.19", "S -3.40 -0.01 1.48", "Ti -3.47 -2.04 0.11", "S -1.68 -2.98 1.51"]}, "run_times": ["relaxation with r²SCAN+rVV10 in our DFT code (3 atoms): 6 s on 8 vCPUs (AMD EPYC).", "starting structures, relaxed by the learned potential PET-MAD-S 1.6 (47 atoms): 35 s on 4 vCPUs (AMD EPYC).", "r²SCAN+rVV10 relaxations in our DFT code, with searches for lower electronic states, 32 runs (47 to 48 atoms): 149 to 1,166 s each on 16 vCPUs (AMD EPYC, Intel Xeon).", "a search for resting places and paths, by the learned potential PET-MAD-S 1.6 (48 atoms): 1,175 s on 8 vCPUs (AMD EPYC).", "r²SCAN+rVV10 climbing elastic band in our DFT code, with a search for lower electronic states at its top, 10 runs (48 atoms): 527 to 1,961 s each on 16 vCPUs (AMD EPYC, Intel Xeon).", "single points in our DFT code, with searches for lower electronic states, by r²SCAN+rVV10, rev-vdW-DF2, RPBE, 6 runs (1 to 48 atoms): 483 to 1,339 s each on 16 vCPUs (AMD EPYC, Intel Xeon, Intel Xeon 6975P-C).", "HSE06+rVV10 single point in our DFT code, started from r²SCAN+rVV10's, with searches for lower electronic states, 3 runs (1 to 48 atoms): 19 to 84 s each on one H100.", "HSE06+rVV10 single point in our DFT code, started from r²SCAN+rVV10's, with searches for lower electronic states, 2 runs (47 to 48 atoms): 37 to 76 s each on one H200.", "single points in our DFT code, with searches for lower electronic states, by r²SCAN+rVV10 (47 atoms): 509 s on 16 vCPUs (Intel Xeon 6975P-C).", "r²SCAN+rVV10 single points of the free atom in our DFT code, from 2 starts of its spin, with searches for lower electronic states (1 atoms): 223 s on 8 vCPUs (Intel Xeon).", "rev-vdW-DF2 single points of the free atom in our DFT code, from 2 starts of its spin, with searches for lower electronic states (1 atoms): 129 s on 8 vCPUs (Intel Xeon).", "RPBE single points of the free atom in our DFT code, from 2 starts of its spin, with searches for lower electronic states (1 atoms): 143 s on 8 vCPUs (Intel Xeon).", "HSE06+rVV10 single points of the free atom in our DFT code, from 2 starts of its spin, with searches for lower electronic states (1 atoms): 151 s on 8 vCPUs (AMD EPYC).", "r²SCAN+rVV10 relaxation of the solid metal in our DFT code (2 atoms): 10 s on 8 vCPUs (AMD EPYC)."]}